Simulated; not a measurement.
{"formula": "HfCoBC", "space_group": "P4/nmm", "property": "magnetic ground state among collinear orders", "method": {"name": "r²SCAN", "program": "dft", "known_error": "On metals of V to Ni other than oxides and halides in our tests, it told rightly whether a magnet has a net moment or is an antiferromagnet in 82 of 96, made strong magnets' net moments 14% too large on average, and gave moments to 13 of 22 that have no magnetic order. Its competing phases and elements may have used any of our builds. Put on one zero, their energies agreed within 0.13 meV per atom in nine of ten, but about one magnetic run in fifty ended in another state."}, "notes": ["The moments are spins alone, and a site's is that within a sphere whose radius is about 0.4 of its atom's shortest bond.", "The values with spin–orbit coupling rest on a further run, with no atom moved and the spins started along c. All the others leave it out.", "Moments that are too large can reverse the polarisation's sign, as they do in iron.", "r²SCAN puts the magnetic metals Cr, Fe and Co too low in energy beside many of their compounds, so one that has been made can seem unstable, most of all where that element is among its competing phases.", "In our tests r²SCAN made most magnetic metals' net moments too large, a few by over half. A weak moment can be several times too large, and even a large one may not be real."], "caution": "Some of these results are doubtful; see the notes after them.", "values": {"magnetic_order": "ferromagnetic", "kind_of_order_is_decided_in_this_method": false, "net_moment_μB_per_formula_unit": 0.1, "magnetisation_T": 0.029, "site_moments_μB": {"Co": 0.13}, "spin_polarisation_at_fermi_level_percent": -25, "with_spin_orbit": {"net_spin_moment_μB_per_formula_unit": 0.1}, "without_it_on_the_same_k_points": {"net_spin_moment_μB_per_formula_unit": 0.1}, "list_of_orders": [{"order": "parallel spins", "energy_meV_per_magnetic_atom": 0}, {"order": "no moments", "energy_meV_per_magnetic_atom": 1.7}]}, "structure": {"origin_choice": 2, "cell": {"a": 3.336, "c": 7.407}, "sites": [["Hf", "2c", 0.25, 0.25, 0.3406], ["Co", "2a", 0.75, 0.25, 0], ["B", "2c", 0.25, 0.25, 0.8473], ["C", "2c", 0.25, 0.25, 0.6367]], "relaxed_in": "r²SCAN", "starting_structure": "a calculated one from the Alexandria database"}, "ground_state": {"method": "r²SCAN", "program": "dft", "energy_above_hull_meV_per_atom": 58}, "notes_on_the_results": {"notes": ["By their coarse meshes of k-points, the list's energies can be several meV off.", "The polarisation is averaged over about 0.1 eV, and is negative since it favours the minority spin.", "The magnetic order is undecided, since the lowest states are too close to rank with confidence. The values are for one of them. DFT often gives a metal weak moments that the real one lacks, so this one's may not be real.", "No state is clearly lower than this one, of those found from nine collinear starts. The list's distances and energies, per Co, are from rougher runs with fewer k-points, on the structure relaxed from parallel spins. With the full k-points, and relaxed only where that promised a gain, the best other state lies 1.0 meV per Co higher. One rougher run, whose opposed spins are slight within the atomic spheres, ended 0.5 meV per Co above parallel spins, and isn't counted among the other states."]}}